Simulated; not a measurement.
{"formula": "Sr2NbN3", "space_group": "C2/c", "property": "relaxed structure and formation energy", "method": {"name": "r²SCAN", "program": "dft", "known_error": "On compounds other than oxides and halides in our tests, it missed measured formation enthalpies by 0.06 eV per atom and volumes by 1.6% on average. Its competing phases and elements may have used any of our builds. Put on one zero, their energies agreed within 0.13 meV per atom in nine of ten, but about one magnetic run in fifty ended in another state."}, "notes": ["A learned potential took the relaxation's first steps, and DFT finished it. No distortion of lower symmetry was looked for, except any that an order of spins or orbitals brings, so the crystal may be unstable against one.", "The hull is built from a list of measured and predicted phases of these elements, in the same method. Most of those were relaxed by a learned potential and then loosely by DFT, which in a few left the potential's cell as it was.", "In our tests the cohesive energies of 22 transition metals missed by 0.4 eV per atom on average, and a compound carries its elements' errors in proportion.", "A label such as Sr1 counts that element's sites, in the structure's order.", "The formation energy is relative to fcc Sr (ferromagnetic in r²SCAN, unlike the real metal; the moments lower that metal by about 8 meV per Sr atom), bcc Nb and N₂ molecules.", "The relaxed crystal is itself among the listed phases, one from the Materials Project.", "The gap in r²SCAN is typically 20 to 30% too narrow, by our tests."], "caution": "Some of these results are doubtful; see the notes after them.", "structure": {"cell": {"a": 6.022, "b": 11.237, "c": 12.567, "beta": 92.53}, "sites": [["Sr", "8f", 0.2301, 0.1157, 0.4227], ["Sr", "8f", 0.2414, 0.2017, 0.8578], ["Nb", "8f", 0.2333, 0.4987, 0.3368], ["N", "4e", 0, 0.5874, 0.25], ["N", "4e", 0, 0.998, 0.25], ["N", "8f", 0.1669, 0.338, 0.3749], ["N", "8f", 0.2097, 0.0929, 0.0406]], "relaxed_in": "r²SCAN", "before_relaxation": {"source": "a calculated one from the Materials Project", "space_group": "C2/c", "cell": {"a": 6.055, "b": 11.262, "c": 12.611, "beta": 92.68}, "sites": [["Sr", "8f", 0.2286, 0.1156, 0.4226], ["Sr", "8f", 0.2398, 0.2019, 0.8581], ["Nb", "8f", 0.2324, 0.4986, 0.3367], ["N", "4e", 0, 0.5903, 0.25], ["N", "4e", 0, 0.9955, 0.25], ["N", "8f", 0.1626, 0.3376, 0.3759], ["N", "8f", 0.2072, 0.0934, 0.04]]}}, "values": {"formation_energy_eV_per_atom": -1.292, "energy_above_hull_meV_per_atom": 0, "cohesive_energy_eV_per_atom": 5.36, "band_gap_eV": 2.7, "gap_is_direct": false, "least_direct_gap_eV": 2.78, "density_g_per_cm3": 4.85, "volume_Å3_per_atom": 17.7, "magnetic_order": "none", "dimensions_of_bonding": 3, "is_polar": false, "nearest_neighbours_Å": {"Nb–N": 1.89, "Sr–N": 2.59}, "neighbours": {"Sr1": "7 N (6 at 2.59 to 2.85 and 1 at 3.39 Å) and 2 Nb at 3.28 and 3.40 Å", "Sr2": "7 N (3 at 2.60 to 2.65, 3 at 2.97 to 3.06 and 1 at 3.50 Å) and 2 Nb at 3.33 and 3.38 Å [2 more N at 3.87 to 3.98 Å]", "Nb": "4 N at 1.89 to 2.01 Å, 4 Sr at 3.28 to 3.40 Å and 1 Nb at 3.48 Å [NbN₄ tetrahedron, angles 105 to 117°]", "N1": "2 Nb at 2.01 Å (120° apart) and 4 Sr (2 at 2.79 and 2 at 3.06 Å)", "N2": "2 Nb at 1.98 Å (180° apart) and 4 Sr (2 at 2.85 and 2 at 2.97 Å)", "N3": "1 Nb at 1.91 Å and 5 Sr (3 at 2.59 to 2.64, 1 at 3.03 and 1 at 3.50 Å)", "N4": "1 Nb at 1.89 Å and 5 Sr (4 at 2.62 to 2.78 and 1 at 3.39 Å)"}, "shortest_distances_of_other_pairs_Å": {"Sr–Sr": 3.59}, "lowest_mixture_of_other_formulas": [{"formula": "Sr5NbN5", "space_group": "Pbcm", "share_of_atoms": 0.65, "formation_energy_eV_per_atom": -1.095, "structure_is_from": "the Materials Project"}, {"formula": "Nb5N6", "space_group": "P6_3/mcm", "share_of_atoms": 0.237, "formation_energy_eV_per_atom": -1.285, "structure_is_from": "the Materials Project"}, {"formula": "SrN2", "space_group": "I4/mmm", "share_of_atoms": 0.113, "formation_energy_eV_per_atom": -0.654, "structure_is_from": "the Materials Project"}], "energy_above_that_mixture_meV_per_atom": -203}, "notes_on_the_results": {"notes": ["Through its 7 N, Sr1 shares a face with 1 Sr, edges with 8 Sr and 4 Nb, and corners with 7 Sr and 1 Nb. Through its 7 N, Sr2 shares faces with 2 Sr, edges with 7 Sr and 3 Nb, and corners with 5 Sr and 3 Nb. Through its 4 N, Nb shares edges with 7 Sr, and corners with 4 Sr and 2 Nb (Nb–N–Nb 120 to 180°).", "Learned potentials relaxed some other structures of this formula and put them higher, and DFT didn't calculate them, so one may still be lower.", "No moments survive from a start with parallel spins.", "The band gap is indirect, from the zone-boundary point k = (0, 1, 0) to a point near k = (0.28, 0.99, 0.05). At their nearest, the two edges' k-points lie 0.29 Å⁻¹ apart. The least direct gap lies at a point near k = (0, 0.86, 0). Here k is in the reciprocal axes of the conventional cell."]}, "run_times": {"relaxation_and_ground_state": ["r²SCAN single point, 2 runs (24 atoms): 21 s (24 k-points, spin-polarised) and 24 s (108 k-points) on 4 vCPUs.", "r²SCAN relaxation (24 atoms, 24 k-points, 6 steps): 27 s on 4 vCPUs (AMD EPYC 9R45).", "r²SCAN single point with band energies (24 atoms, 24 k-points, bands at 81 k-points): 17 s on 16 vCPUs (AMD EPYC).", "r²SCAN single point with band energies, 2 runs (24 atoms, 24 k-points): 15 s (bands at 27 k-points) and 60 s (bands at 59 k-points) on 4 vCPUs (Intel Xeon).", "Together these used 14 vCPU-minutes."]}}